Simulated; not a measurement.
{"formula": "LaFeCoAs2", "space_group": "I-4m2", "property": "relaxed structure and formation energy", "method": {"name": "r²SCAN", "program": "dft", "known_error": "On magnetic metals in our tests, it missed measured formation enthalpies by 0.08 eV per atom and volumes by 2% on average. Its competing phases and elements may have used any of our builds. Put on one zero, their energies agreed within 0.13 meV per atom in nine of ten, but about one magnetic run in fifty ended in another state."}, "notes": ["A learned potential took the relaxation's first steps, and DFT finished it. No distortion of lower symmetry was looked for, except any that an order of spins or orbitals brings, so the crystal may be unstable against one.", "The hull is built from a list of measured and predicted phases of these elements, in the same method. Most of those were relaxed by a learned potential and then loosely by DFT, which in a few left the potential's cell as it was.", "In our tests the cohesive energies of 22 transition metals missed by 0.4 eV per atom on average, and a compound carries its elements' errors in proportion.", "The states at the Fermi level are averaged over about 0.1 eV.", "Our list of phases has no other structure of this formula, so none was compared.", "r²SCAN puts the magnetic metals Cr, Fe and Co too low in energy beside many of their compounds, so one that has been made can seem unstable, most of all where that element is among its competing phases. In our tests, the formation energies of CoSb, Co₂P, Zr₂Co, HfCo₂, FeGe, FeSi and Cr₃Si lay about 0.1 to 0.2 eV per atom above measured ones, but those of Pt's alloys with Cr or Fe (CrPt₃, FePt, FePt₃ and Fe₃Pt) lay about as far below.", "r²SCAN can give a metal moments that are too large, or that the real one lacks, and can choose the wrong order."], "values": {"formation_energy_eV_per_atom": -0.705, "energy_above_hull_meV_per_atom": 170, "cohesive_energy_eV_per_atom": 4.52, "band_gap_eV": 0.0, "states_at_fermi_level_per_eV_per_atom": 0.48, "unenhanced_sommerfeld_coefficient_mJ_per_K2_per_mol_of_atoms": 1.12, "density_g_per_cm3": 7.32, "volume_Å3_per_atom": 18.31, "magnetic_order": "antiferromagnetic", "kind_of_order_is_decided_in_this_method": true, "net_moment_μB_per_formula_unit": 0.0, "dimensions_of_bonding": 3, "is_polar": false, "nearest_neighbours_Å": {"Co–As": 2.37, "Fe–As": 2.37, "La–As": 3.24}, "neighbours": {"La": "8 As at 3.24 Å, 4 Fe at 3.52 Å, 4 Co at 3.52 Å and 4 La at 3.97 Å [LaAs₈ cube]", "Fe": "4 As at 2.37 Å, 4 Co at 2.81 Å and 4 La at 3.52 Å [FeAs₄ tetrahedron, angles 107 to 114°]", "Co": "4 As at 2.37 Å, 4 Fe at 2.81 Å and 4 La at 3.52 Å [CoAs₄ tetrahedron, angles 107 to 114°]", "As": "2 Fe at 2.37 Å, 2 Co at 2.37 Å and 4 La at 3.24 Å"}, "shortest_distances_of_other_pairs_Å": {"Fe–Fe": 3.97, "Co–Co": 3.97}, "lowest_mixture_of_other_formulas": [{"formula": "LaAs", "space_group": "Fm-3m", "share_of_atoms": 0.4, "formation_energy_eV_per_atom": -1.838, "structure_is_from": "the Materials Project"}, {"formula": "CoAs3", "space_group": "Im-3", "share_of_atoms": 0.267, "formation_energy_eV_per_atom": -0.285, "structure_is_from": "the Materials Project"}, {"formula": "Fe5Co3", "space_group": "Im-3m", "share_of_atoms": 0.2, "formation_energy_eV_per_atom": -0.182, "structure_is_from": "the Materials Project"}, {"formula": "Fe9Co7", "space_group": "Pm-3m", "share_of_atoms": 0.133, "formation_energy_eV_per_atom": -0.205, "structure_is_from": "the Materials Project"}], "energy_above_that_mixture_meV_per_atom": 170}, "structure": {"cell": {"a": 3.971, "c": 11.608}, "sites": [["La", "2a", 0, 0, 0], ["Fe", "2c", 0, 0.5, 0.25], ["Co", "2d", 0, 0.5, 0.75], ["As", "4e", 0, 0, 0.3609]], "relaxed_in": "r²SCAN", "before_relaxation": {"source": "a calculated one from the Alexandria database", "space_group": "I-4m2", "cell": {"a": 3.904, "c": 11.537}, "sites": [["La", "2a", 0, 0, 0], ["Fe", "2c", 0, 0.5, 0.25], ["Co", "2d", 0, 0.5, 0.75], ["As", "4e", 0, 0, 0.3589]]}}, "notes_on_the_results": {"notes": ["Through its 8 As, La shares faces with 4 La, edges with 4 La, 4 Fe and 4 Co, and corners with 8 Fe and 8 Co. Through its 4 As, Fe shares edges with 4 La and 4 Co, and corners with 8 La and 4 Fe (Fe–As–Fe 114°). Through its 4 As, Co shares edges with 4 La and 4 Fe, and corners with 8 La and 4 Co (Co–As–Co 114°).", "The formation energy is relative to double hcp La, ferromagnetic bcc Fe, ferromagnetic fcc Co (lower in r²SCAN than its usual form) and black As (not its usual form)."]}, "run_times": {"relaxation_and_ground_state": ["The learned potential PET-OMat, first guess at the structure, which DFT may not use (5 atoms): 8 s on 4 vCPUs (AMD EPYC).", "r²SCAN single point, 17 runs: from 6 s (5 atoms, 512 k-points, light settings) to 35 s (10 atoms, 256 k-points, spin-polarised, light settings) on 4 vCPUs (AMD EPYC), summing to 6.1 min.", "r²SCAN single point, 6 runs (spin-polarised): from 14 s (10 atoms, 288 k-points, light settings) to 67 s (20 atoms, 288 k-points) on 16 vCPUs (AMD EPYC), summing to 3.0 min.", "r²SCAN relaxation, 5 runs (spin-polarised): from 12 s (10 atoms, 200 k-points, 2 steps) to 58 s (20 atoms, 100 k-points, 7 steps) on 16 vCPUs (AMD EPYC), summing to 2.2 min.", "r²SCAN relaxation, 3 runs (5 atoms, 400 k-points): from 18 s (6 steps) to 38 s (spin-polarised, 7 steps) on 4 vCPUs (AMD EPYC), summing to 75 s.", "r²SCAN single point with band energies (10 atoms, 576 k-points, bands at 211 k-points, spin-polarised): 45 s on 16 vCPUs (AMD EPYC).", "Together these used 2.1 vCPU-hours."]}}